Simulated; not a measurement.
{"formula": "Fe2InSnO6", "space_group": "P1", "property": "a calculation that gave no result", "of": {"calculation": "the spins' linear response", "settings": {"transition": "Curie", "functional": "r2SCAN"}}, "method": {"name": "the spins' linear response, for the crystal as relaxed in r²SCAN+U (U = 2.5 eV on Fe)", "program": "dft"}, "notes": ["The remaining notes are on the crystal's structure and ground state.", "In our tests on oxides, the gap in r²SCAN with a U missed measured ones by 0.5 eV on average, and was about as often too wide as too narrow.", "r²SCAN+U can choose the wrong magnetic order, or give one to a crystal that really has none.", "With a U, an order of the d orbitals can distort a crystal far more than it really does."], "caution": "The crystal's structure or ground state is in some doubt; see the notes after the results.", "structure": {"cell": {"a": 5.291, "b": 5.331, "c": 5.586, "alpha": 90.84, "beta": 117.63, "gamma": 119.67}, "sites": [["Fe", "1a", 0, 0, 0], ["Fe", "1a", 0.0014, 0.5036, 0.4954], ["In", "1a", 0.4243, 0.712, 0.1377], ["Sn", "1a", 0.4175, 0.2081, 0.626], ["O", "1a", 0.202, 0.3926, 0.3199], ["O", "1a", 0.205, 0.2849, 0.8199], ["O", "1a", 0.4964, 0.1129, 0.3108], ["O", "1a", 0.5332, 0.9223, 0.8168], ["O", "1a", 0.8987, 0.6107, 0.8103], ["O", "1a", 0.9258, 0.8167, 0.3143]], "relaxed_in": "r²SCAN+U (U = 2.5 eV on Fe)", "starting_structure": "a calculated one from the Alexandria database"}, "ground_state": {"method": "r²SCAN+U", "program": "dft", "energy_above_hull_meV_per_atom": 39, "magnetic_order": "ferrimagnetic"}, "notes_on_the_results": {"notes": ["The calculation in r²SCAN gave no ordering temperature. The response leaves out the U with which the crystal was relaxed. In this calculation its electrons settled in a metallic state, which is probably not their lowest, so there are no values.", "The remaining notes are on the crystal's structure and ground state.", "The crystal's relaxation began in space group R3 with 10 atoms in the primitive cell, and didn't keep that symmetry.", "The lowest calculated mixture of competing phases rests on the fitted energy of Fe, with which that metal's compounds are usually off by 0.1 eV for each of its atoms, and seldom by over 0.3. Alloys and other metal-rich compounds of Fe are left out in r²SCAN+U, and one of them might lower the mixture."]}, "run_times": {"this_calculation": ["r²SCAN single point (10 atoms, 5×5×5 k-mesh, spin-polarised, light settings): 1.7 min on 4 vCPUs (AMD EPYC)."]}}